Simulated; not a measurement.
{"formula": "ZrRuPtIn", "space_group": "I-4m2", "property": "orbital make-up of the electronic states", "method": {"name": "r²SCAN, with Löwdin's projections of the states", "program": "our DFT code", "known_error": "In our tests on 61 crystals, our DFT code and VASP agreed within 0.05 eV on a centre and 1 point on a share nine times in ten, but another choice of orbitals often changes a share by 10 to 60% of itself, and typically moves a centre by 0.1 eV, or by 0.3 for an early metal's d and 0.7 for a metal's p."}, "notes": ["Our DFT code projects the states on free atoms' orbitals, made orthogonal by Löwdin's method, and our own script averages over energy, so counts and shares are approximate.", "A shell's centre is the mean energy of the middle 80% of its filled states, over all its element's atoms, and its marks are the means around their 10% and 90% points. Its count includes its share of the bonds, so a formally empty shell has one too.", "Energies are from the Fermi level, and states are counted down to −12 eV, or −17 for Zr 4d, In 5s and In 5p. A shell may have gaps between its marks, so its centre is a mean and needn't be a level. Weight in a distant band can pull a mark far out, and the centre too.", "Densities of states are of both spins, and are converged to about 5%, except beside narrow peaks and in dips. Those at the Fermi level are averaged over about 0.1 eV, so beside a steep edge they take in its tail.", "The rest of the states lies in shells that aren't named, such as most elements' outer s, or in no orbital, as between the atoms. Most metals' empty p shells aren't projected on, so their neighbours' counts and shares take in part of that weight.", "These states are calculated without spin–orbit coupling, which would split In 5p and Pt 5d."], "values": {"filled_shells": {"Zr 4d": {"electrons_per_atom": 2.9, "centre_eV": -2.99, "lower_mark_eV": -5.9, "upper_mark_eV": -0.8}, "Ru 4d": {"electrons_per_atom": 7.5, "centre_eV": -2.0, "lower_mark_eV": -4.4, "upper_mark_eV": -1.0}, "Pt 5d": {"electrons_per_atom": 8.9, "centre_eV": -4.02, "lower_mark_eV": -5.1, "upper_mark_eV": -2.0}, "In 5s": {"electrons_per_atom": 1.1, "centre_eV": -6.74, "lower_mark_eV": -8.4, "upper_mark_eV": -1.9}, "In 5p": {"electrons_per_atom": 2.3, "centre_eV": -3.61, "lower_mark_eV": -6.0, "upper_mark_eV": -0.9}}, "states_at_the_fermi_level_per_eV_per_atom": 0.25, "mean_states_per_eV_per_atom_in_ranges_from_the_fermi_level": {"−1.5 to 0 eV": 0.78, "−0.3 to 0 eV": 0.28, "0 to 0.3 eV": 0.25, "0 to 1.5 eV": 0.54}, "shares_at_the_fermi_level_percent": {"Ru 4d": 31, "Zr 4d": 28, "In 5p": 18, "Pt 5d": 12, "In 5s": 2, "the rest": 9}, "states_at_the_fermi_level_per_eV_per_atom_of_its_element": {"Zr 4d": 0.29, "Ru 4d": 0.31, "Pt 5d": 0.12, "In 5s": 0.019, "In 5p": 0.18}}, "structure": {"cell": {"a": 4.356, "c": 7.27}, "sites": [["Zr", "2a", 0, 0, 0], ["Ru", "2c", 0, 0.5, 0.25], ["Pt", "2d", 0, 0.5, 0.75], ["In", "2b", 0, 0, 0.5]], "relaxed_in": "r²SCAN", "starting_structure": "a calculated one from the Alexandria database"}, "ground_state": {"method": "r²SCAN", "program": "our DFT code", "energy_above_hull_meV_per_atom": 29, "magnetic_order": "none"}, "notes_on_the_results": {"notes": ["Within 1.5 eV of the Fermi level the density of states, per eV and atom and averaged over about 0.1 eV, is highest (2.09) at the lower end of that range. Within 1.5 eV of the Fermi level it is lowest (0.25) at +0.10 eV."]}, "run_times": {"this_property": ["Our DFT code, r²SCAN single point with density of states (4 atoms, 10×10×10 k-mesh, 18×18×18 k-mesh for the density of states): 53 s on 4 vCPUs (AMD EPYC)."]}}